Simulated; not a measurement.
{"material": "amorphous As₄₃Sb₉Se₄₈", "family": "chalcogenide glasses", "design": {"Ge": 0, "As": 43, "Sb": 9, "Si": 0, "Ga": 0, "chalcogens": {"Se": 100}}, "nominal_atomic_percent": {"As": 43, "Sb": 9, "Se": 48.0}, "method": "One small cell of this glass, which a learned potential quenched from the melt. r²SCAN-D3 in the DFT code relaxed the atoms without spin, in a cell whose volume the potential had set, and HSE06 was run on the result. A gap lies between a cell's highest filled and lowest empty levels at Γ. The gap without tail states leaves about four orbitals per hundred atoms out of each band. The formation energy is from the elements' crystals, with no correction. The quench is many orders of magnitude faster than any real melt's, and the glass has no hydrogen or pores, so a deposited film may be denser or lighter. This composition may crystallise or unmix when it is really melted. In tests r²SCAN-D3 lowered the potential's resting cells by 20 to 75 meV/atom, so the potential's structures are approximate. No glass with Sb and without Ge was compared with measurements. In such selenides this potential has given Sb four Se at 2.72 Å, where measured Ge–Ga–Sb–Se glasses have three at 2.58 Å, so this network may be its artefact.", "check_against_measurements": "None of these values has been checked against measurements.", "atoms_in_the_cell": {"As": 35, "Sb": 7, "Se": 39}, "shows_crystalline_order": false, "formation_energy_ev_per_atom": -0.02, "r2scan_gap_ev": 0.469, "r2scan_gap_without_tail_states_ev": 1.617, "hse06_gap_ev": 0.804, "hse06_gap_without_tail_states_ev": 2.056, "relaxation": {"converged": true, "steps": 13, "energy_change_ev": -1.282, "largest_force_left_ev_per_angstrom": 0.052}, "structure_from_the_learned_potential": {"cubic_cell_side_angstrom": 13.462, "positions_angstrom": {"As": [[4.413, 0.458, 6.612], [5.907, 2.438, 6.78], [1.657, 9.393, 4.331], [2.819, 5.256, 7.475], [10.691, 4.363, 1.923], [8.041, 1.542, 5.826], [11.043, 0.16, 7.432], [12.804, 3.85, 9.795], [2.548, 1.371, 8.056], [2.512, 10.398, 0.783], [9.1, 4.616, 4.997], [4.375, 7.2, 7.999], [0.974, 6.595, 8.655], [10.652, 6.074, 8.269], [11.513, 4.306, 4.282], [1.715, 3.333, 4.74], [5.513, 12.967, 8.621], [4.782, 10.282, 6.081], [3.379, 5.592, 2.84], [6.575, 6.04, 8.292], [4.333, 4.385, 12.922], [12.845, 5.041, 7.605], [11.177, 12.748, 11.254], [7.877, 4.086, 13.457], [10.673, 6.842, 2.252], [2.289, 9.152, 12.032], [6.632, 6.286, 10.809], [2.858, 11.084, 9.351], [12.631, 1.835, 0.128], [3.456, 0.002, 9.94], [4.38, 11.044, 3.703], [6.261, 0.883, 12.21], [8.931, 13.035, 10.16], [6.35, 12.523, 4.082], [11.738, 1.843, 4.313]], "Sb": [[8.737, 10.152, 2.284], [2.906, 1.833, 0.511], [8.82, 8.928, 9.863], [0.731, 11.946, 4.082], [10.053, 7.288, 13.111], [12.276, 9.974, 1.534], [12.737, 10.307, 7.065]], "Se": [[10.871, 1.579, 11.936], [10.596, 4.688, 10.253], [4.28, 10.024, 11.007], [3.373, 3.474, 8.998], [6.966, 11.994, 1.819], [1.379, 11.781, 6.609], [0.551, 11.795, 0.776], [7.783, 7.995, 7.643], [11.135, 11.88, 5.728], [12.507, 4.275, 0.354], [8.22, 9.075, 13.423], [0.68, 5.598, 10.827], [7.197, 3.96, 11.143], [6.013, 5.352, 0.899], [2.425, 5.295, 0.629], [7.127, 10.786, 5.58], [13.01, 8.568, 5.131], [7.581, 12.275, 12.015], [4.67, 7.892, 5.687], [4.278, 6.154, 11.174], [4.36, 13.271, 13.261], [1.104, 1.694, 12.119], [12.552, 12.998, 9.253], [0.42, 1.986, 3.16], [8.029, 2.822, 3.773], [8.976, 11.212, 8.615], [9.277, 3.236, 7.032], [7.254, 1.854, 0.728], [12.027, 8.94, 12.637], [6.603, 1.612, 8.933], [3.036, 13.025, 3.574], [10.507, 11.865, 1.448], [0.917, 10.673, 10.732], [11.294, 8.161, 9.293], [12.716, 1.647, 6.501], [8.569, 6.858, 3.258], [1.228, 5.581, 3.997], [1.649, 8.484, 2.069], [3.836, 3.307, 3.558]]}}, "structure_relaxed_by_dft": {"cubic_cell_side_angstrom": 13.462, "positions_angstrom": {"As": [[4.328, 0.535, 6.64], [5.875, 2.47, 6.857], [1.452, 9.358, 4.184], [2.899, 5.229, 7.478], [10.628, 4.256, 1.918], [7.812, 1.624, 5.596], [10.891, 0.189, 7.462], [13.056, 3.827, 9.698], [2.438, 1.539, 7.974], [2.511, 10.101, 0.662], [9.134, 4.777, 5.186], [4.336, 7.119, 8.215], [1.034, 6.667, 8.474], [10.621, 5.873, 8.246], [11.51, 4.419, 4.263], [1.593, 3.486, 4.94], [5.362, 12.986, 8.671], [4.704, 10.343, 6.277], [3.537, 5.546, 3.044], [6.607, 6.084, 8.361], [4.517, 4.468, 13.035], [12.877, 5.066, 7.514], [11.422, 12.695, 11.299], [8.075, 4.101, 13.329], [10.394, 6.701, 2.055], [2.26, 9.024, 11.8], [6.65, 6.323, 10.865], [2.781, 11.274, 9.364], [12.747, 1.802, 0.336], [3.307, 0.237, 9.946], [4.351, 10.918, 3.82], [6.504, 0.879, 12.16], [9.139, 13.021, 10.33], [6.231, 12.438, 4.169], [11.734, 1.961, 4.418]], "Sb": [[8.904, 10.311, 2.265], [3.311, 1.959, 0.489], [8.917, 8.972, 9.87], [0.605, 11.923, 3.849], [9.831, 7.337, 12.943], [12.246, 9.888, 1.34], [12.572, 10.375, 7.014]], "Se": [[11.231, 1.556, 11.93], [10.74, 4.315, 10.107], [4.227, 10.179, 10.999], [3.351, 3.502, 9.113], [7.149, 12.123, 1.955], [1.282, 11.644, 6.44], [0.625, 11.604, 0.672], [7.558, 8.24, 7.801], [10.987, 11.985, 5.689], [12.53, 4.195, 0.422], [8.047, 9.084, 0.125], [0.711, 5.789, 10.668], [7.145, 3.982, 11.084], [6.355, 5.404, 1.019], [2.591, 5.092, 0.836], [7.052, 10.768, 5.686], [12.732, 8.647, 5.007], [7.678, 12.23, 12.047], [4.499, 7.934, 5.939], [4.263, 6.177, 11.322], [4.581, 13.289, 13.143], [1.28, 1.663, 12.39], [12.564, 12.958, 9.137], [0.48, 1.957, 3.394], [7.739, 3.35, 3.861], [9.045, 11.293, 8.698], [9.108, 3.076, 7.017], [7.644, 1.857, 0.604], [11.936, 8.786, 12.472], [6.841, 1.438, 8.822], [2.977, 12.865, 3.485], [10.613, 11.908, 1.144], [0.826, 10.589, 10.635], [11.25, 8.005, 9.132], [12.565, 1.725, 6.661], [8.201, 6.49, 2.88], [1.302, 5.686, 3.964], [1.486, 8.319, 1.926], [3.808, 3.311, 3.987]]}}, "run_times": ["a learned potential's quench at 0.5 K/ps in LAMMPS, 4 melts to a run, 4 runs (400 atoms): 5,209 to 5,247 s each on 4 vCPUs (AMD EPYC).", "a learned potential's quench of 6 small cells in LAMMPS (81 atoms): 225 s on 4 vCPUs (Intel Xeon).", "r²SCAN-D3 relaxation, 6 runs (80 to 81 atoms): 125 to 494 s each on 16 vCPUs (AMD EPYC, Intel Xeon).", "r²SCAN-D3 single point, 6 runs (80 to 81 atoms): 10 to 29 s each on 16 vCPUs (AMD EPYC, Intel Xeon).", "HSE06 single point, 6 runs (80 to 81 atoms): 29 to 64 s each on 16 vCPUs (AMD EPYC, Intel Xeon)."]}